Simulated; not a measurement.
{"formula": "VMoSe4", "space_group": "P-6m2", "property": "magnetic ground state among collinear orders", "method": {"name": "r²SCAN+rVV10", "program": "our DFT code", "known_error": "On insulators without a U in our tests, it told rightly whether a magnet has a net moment or is an antiferromagnet in 124 of 135, missed measured ordered moments by 0.4 μB on average, and gave an order to 9 of 22 that really have none. Its competing phases and elements may have used any of our builds. Put on one zero, their energies agreed within 0.13 meV per atom in nine of ten, but about one magnetic run in fifty ended in another state."}, "notes": ["The moments are spins alone, and a site's is that within a sphere whose radius is about 0.4 of its atom's shortest bond.", "A label such as Se2 counts that element's sites, in the structure's order."], "caution": "Some of these results are doubtful; see the notes after them.", "structure": {"cell": {"a": 3.318, "c": 12.968}, "sites": [["V", "1a", 0, 0, 0], ["Mo", "1d", "1/3", "2/3", 0.5], ["Se", "2g", 0, 0, 0.3725], ["Se", "2h", "1/3", "2/3", 0.1223]], "relaxed_in": "r²SCAN+rVV10", "starting_structure": "a calculated one from the Open Quantum Materials Database"}, "values": {"magnetic_order": "ferromagnetic", "kind_of_order_is_decided_in_this_method": false, "net_moment_μB_per_formula_unit": 1.0, "magnetisation_T": 0.094, "site_moments_μB": {"V": 1.03, "Se2": -0.09}, "list_of_orders": [{"order": "spins opposed in none of the V–V pairs at 3.32 Å and all at 12.97 Å", "energy_meV_per_magnetic_atom": 0.0}, {"order": "spins opposed in none of the V–V pairs at 3.32 Å and half at 12.97 Å", "energy_meV_per_magnetic_atom": 0.0}, {"order": "parallel spins", "energy_meV_per_magnetic_atom": 0}, {"order": "spins opposed in 1/3 of the V–V pairs at 3.32 Å and none at 12.97 Å (0.5 to 1.1 μB on V)", "energy_meV_per_magnetic_atom": 46}]}, "ground_state": {"method": "r²SCAN+rVV10", "program": "our DFT code", "energy_above_hull_meV_per_atom": 3}, "repeats": [{"of": "relaxation and ground state", "report": ["VASP relaxed VMoSe₄ again in r²SCAN+rVV10, from our DFT code's structure but with its own starting spins, with VASP's own PAW files and energies of the elements. Our DFT code's values are in brackets.", "It has space group P-6m2, with a = 3.320 Å (3.318 Å), c = 12.986 Å (12.968 Å), and no atom shifted by more than 0.002 Å within the cell.", "Formation energy: −0.801 eV per atom (−0.802).", "Volume: 20.66 Å³ per atom (20.61).", "Gap: 0.11 eV (0.10).", "Net moment: 1.00 μB per formula unit (1.00).", "Largest site moment: 1.03 μB (1.03).", "Magnetism: undecided, since the lowest states are too close to rank with confidence. One has opposed spins and no net moment, and the results here are for another, which is ferromagnetic, with a net moment of 1.00 μB per formula unit (μ₀M = 0.094 T). The moments within atomic spheres, whose radii are about 0.4 of each atom's shortest bond and so grow with it, are V 1.03, Se2 −0.09 μB.", "No state is clearly lower than this one, of those found from eight collinear starts. On the structure relaxed from parallel spins, rougher runs with fewer k-points give the states these energies in meV per V, by the share of V–V pairs that are opposed: none at 3.32 Å and half at 12.98 Å, −0.2; none at 3.32 Å and all at 12.98 Å, −0.1; parallel, 0; 1/3 at 3.32 Å and none at 12.98 Å (0.5 to 1.1 μB on V), +44. With each relaxed and with the full k-points, the best other state lies 0.3 meV per V lower. That is within these runs' error, and here parallel spins are shown. The list leaves out further states, from +109 up."], "run_times": {"this_calculation": ["VASP, r²SCAN+rVV10 single point, 9 runs: from 59 s (6 atoms, 128 k-points, light settings) to 61 min (12 atoms, 64 k-points, spin-polarised, light settings) on 4 vCPUs (Intel Xeon), summing to 2.6 h.", "VASP, r²SCAN+rVV10 single point, 2 runs (24 atoms, 32 k-points, spin-polarised, light settings): 8.5 to 10 min each on 16 vCPUs (AMD EPYC).", "The learned potential PET-OMat, finite-difference Hessian to precondition DFT's relaxation, 3 runs: from 10 s (6 atoms) to 15 s (24 atoms) on 4 vCPUs (AMD EPYC), summing to 35 s.", "VASP, r²SCAN+rVV10 relaxation (6 atoms, 98 k-points, spin-polarised, 3 steps): 6.2 min on 4 vCPUs (Intel Xeon).", "VASP, r²SCAN+rVV10 relaxation, 3 runs (spin-polarised, 3 steps): from 4.5 min (6 atoms, 243 k-points) to 33 min (24 atoms, 81 k-points) on 16 vCPUs, summing to 43 min.", "VASP, r²SCAN+rVV10 single point with band energies (6 atoms, 324 k-points, bands at 138 k-points, spin-polarised): 3.0 min on 16 vCPUs (Intel Xeon).", "Together these used 28 vCPU-hours."]}}], "notes_on_the_results": {"notes": ["By their coarse meshes of k-points, the list's energies can be several meV off.", "The magnetic order is undecided, since the lowest states are too close to rank with confidence. One of them has opposed spins and no net moment, and the values are for another.", "This is the lowest state found from eight collinear starts. The list's distances and energies, per V, are from rougher runs with fewer k-points, on the structure relaxed from parallel spins. With the full k-points, and relaxed only where that promised a gain, the best other state lies within 0.1 meV per V of it. The list leaves out further states, from +111 up.", "Calculated moments can open a gap as narrow as this crystal's in one that is really a metal, as r²SCAN's do in TaSe₂, though a real gap may also be wider."]}}